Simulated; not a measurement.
{"formula": "CrPd7Cu4", "space_group": "C2/m", "property": "plasma frequency and Fermi velocity", "method": {"name": "r²SCAN", "program": "The DFT code and BoltzTraP2 26.3.1", "known_error": "In our tests on 28 metals, its plasma frequencies missed the measured ones by 13% in the median and were mostly too high, most of all in the magnets Fe and FeSn, at 1.7 and 2.6 times the measured."}, "notes": ["BoltzTraP2 interpolated the bands from 10474 irreducible k-points. The sums over the Fermi surface are at 300 K, without spin–orbit coupling. The plasma frequency is Drude's, unscreened. All electrons are taken to have one mean free path λ, which isn't calculated. Correlations that make electrons heavier are left out.", "These are the figures of the magnetic order that is given, and can change much with that order.", "The remaining notes are on the crystal's structure and ground state.", "r²SCAN puts the magnetic metals Cr, Fe and Co too low in energy beside many of their compounds, so one that has been made can seem unstable, most of all where that element is among its competing phases.", "r²SCAN can give a metal moments that are too large, or that the real one lacks, and can choose the wrong order."], "structure": {"cell": {"a": 7.25, "b": 4.359, "c": 10.512, "beta": 93.19}, "sites": [["Cr", "2a", 0, 0, 0], ["Pd", "2c", 0, 0, 0.5], ["Pd", "4i", 0.0006, 0, 0.2409], ["Pd", "4i", 0.3328, 0, 0.9166], ["Pd", "4i", 0.3358, 0, 0.6518], ["Cu", "4i", 0.3308, 0, 0.4077], ["Cu", "4i", 0.3349, 0, 0.1694]], "relaxed_in": "r²SCAN", "starting_structure": "a calculated one from the Alexandria database"}, "values": {"plasma_frequency_eV": 2.67, "rms_fermi_velocity_1e5_m_per_s": 2.53, "resistivity_times_mean_free_path_1e-16_ohm_m2": 21.1, "lowest_plasma_frequency_eV": 2.35, "highest_plasma_frequency_eV": 2.91, "resistivity_times_mean_free_path_along_best_axis_1e-16_ohm_m2": 16.7, "resistivity_times_mean_free_path_along_worst_axis_1e-16_ohm_m2": 28.1}, "ground_state": {"method": "r²SCAN", "program": "dft", "energy_above_hull_meV_per_atom": 58, "magnetic_order": "antiferromagnetic"}, "notes_on_the_results": {"notes": ["The plasma frequency is 2.91 eV along b, 2.73 at 7° from the normal to the bc plane and 2.35 at 7° from c, with a root mean square of 2.67. On their own k-mesh, these sums have 0.59 states per eV and atom at the Fermi level.", "The resistivity times λ is 16.7 × 10⁻¹⁶ Ω m² along b, 21.5 at 19° from the normal to the bc plane and 28.1 at 19° from c, with a harmonic mean of 21.1.", "The remaining notes are on the crystal's structure and ground state.", "The crystal's relaxation began in space group P-3m1 with 12 atoms in the primitive cell, and didn't keep that symmetry."]}, "run_times": {"this_property": ["r²SCAN single point with band energies, 99 runs (24 atoms, 288 k-points, spin-polarised): from 95 s (bands at 64 k-points) to 5.2 min (bands at 187 k-points) on 16 vCPUs, summing to 4.7 h.", "BoltzTraP2, band interpolation and Boltzmann transport, 4 runs (24 atoms, 30 bands): from 6 s (64 irreducible k-points) to 15 s (1,332 irreducible k-points) on 4 vCPUs (Intel Xeon), summing to 36 s.", "BoltzTraP2, band interpolation and Boltzmann transport, 2 runs (24 atoms, 30 bands): 36 s (3,774 irreducible k-points) and 4.9 min (10,474 irreducible k-points) on 32 vCPUs (AMD EPYC).", "Together these used 79 vCPU-hours."]}}